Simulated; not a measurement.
{"formula": "La3Rh2Cu4", "space_group": "C2/m", "property": "electric field gradients and quadrupole couplings", "method": {"name": "r²SCAN", "program": "dft", "known_error": "In our tests on 74 crystals, 83 quadrupole couplings of various elements lay typically 10% from the measured ones, and within 25% four times in five, though small ones can be far off."}, "notes": ["The gradients are for atoms at rest. Vzz is the tensor's principal value of largest size. A coupling is the size of eQVzz/h, for the isotope's tabulated quadrupole moment Q (Stone, IAEA, INDC(NDS)-0833, 2021). A site's number counts its element's sites in the structure's order."], "caution": "Some of these results are doubtful; see the notes after them.", "structure": {"cell": {"a": 11.045, "b": 4.2, "c": 8.455, "beta": 107.48}, "sites": [["La", "2a", 0, 0, 0], ["La", "4i", 0.3229, 0, 0.3446], ["Rh", "4i", 0.388, 0, 0.7297], ["Cu", "4i", 0.0413, 0, 0.383], ["Cu", "4i", 0.2748, 0, 0.9469]], "relaxed_in": "r²SCAN", "starting_structure": "a calculated one from the Alexandria database"}, "values": {"sites": {"La1": {"Vzz_1e21_V_per_m2": -2.82, "asymmetry": 0.36, "isotope": "139La", "quadrupole_coupling_size_MHz": 14.1, "highest_NQR_line_MHz": 2.97}, "La2": {"Vzz_1e21_V_per_m2": -2.99, "asymmetry": 0.01, "isotope": "139La", "quadrupole_coupling_size_MHz": 14.9, "highest_NQR_line_MHz": 3.19}, "Rh": {"Vzz_1e21_V_per_m2": 7.83, "asymmetry": 0.59}, "Cu1": {"Vzz_1e21_V_per_m2": 6.07, "asymmetry": 0.1, "Vzz_axis": "at 86° to its shortest bond (to Cu)", "isotope": "63Cu", "quadrupole_coupling_size_MHz": 32.3, "highest_NQR_line_MHz": 16.2}, "Cu2": {"Vzz_1e21_V_per_m2": 5.23, "asymmetry": 0.39, "Vzz_axis": "at 90° to its shortest bond (to Cu)", "isotope": "63Cu", "quadrupole_coupling_size_MHz": 27.8, "highest_NQR_line_MHz": 14.3}}}, "ground_state": {"method": "r²SCAN", "program": "dft", "energy_above_hull_meV_per_atom": 52, "magnetic_order": "none"}, "notes_on_the_results": {"notes": ["By Löwdin's projections, Cu1's d orbitals hold 9.73 electrons, and dxy + dx²−y² − (dxz + dyz)/2 − dz² is −0.01, with z along the axis of Vzz; Cu2's d orbitals hold 9.74 electrons, and dxy + dx²−y² − (dxz + dyz)/2 − dz² is −0.01, with z along the axis of Vzz. These counts move charge from anions to cations, so they compare only between sites with like neighbours, and to about 0.03 electron. A positive imbalance makes Vzz more positive, but uneven p orbitals, which aren't counted, often outweigh it.", "At La1, La2 and Rh, a coarser mesh of k-points may change the gradient by up to a quarter, or by 0.04 × 10²¹ V/m² where it is small."]}, "run_times": {"this_property": ["r²SCAN single point with electric field gradients, 2 runs (9 atoms): 26 s (960 k-points) and 51 s (2,304 k-points) on 16 vCPUs (AMD EPYC).", "r²SCAN single point (9 atoms, 480 k-points): 20 s on 16 vCPUs (AMD EPYC).", "Together these used 26 vCPU-minutes."]}}